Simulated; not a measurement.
{"formula": "Ca2ZnAl7", "space_group": "P-4m2", "property": "electric field gradients and quadrupole couplings", "method": {"name": "r²SCAN", "program": "dft", "known_error": "In our tests on 74 crystals, 83 quadrupole couplings of various elements lay typically 10% from the measured ones, and within 25% four times in five, though small ones can be far off."}, "notes": ["The gradients are for atoms at rest. Vzz is the tensor's principal value of largest size. A coupling is the size of eQVzz/h, for the isotope's tabulated quadrupole moment Q (Stone, IAEA, INDC(NDS)-0833, 2021). A site's number counts its element's sites in the structure's order."], "caution": "Some of these results are doubtful; see the notes after them.", "structure": {"cell": {"a": 4.274, "c": 11.253}, "sites": [["Ca", "2g", 0, 0.5, 0.245], ["Zn", "1a", 0, 0, 0], ["Al", "1b", 0.5, 0.5, 0], ["Al", "1c", 0.5, 0.5, 0.5], ["Al", "1d", 0, 0, 0.5], ["Al", "2g", 0, 0.5, 0.6399], ["Al", "2g", 0, 0.5, 0.8662]], "relaxed_in": "r²SCAN", "starting_structure": "a calculated one from the Alexandria database"}, "values": {"sites": {"Ca": {"Vzz_1e21_V_per_m2": 0.96, "asymmetry": 0.13, "isotope": "43Ca", "quadrupole_coupling_size_MHz": 0.947, "highest_NQR_line_MHz": 0.203}, "Zn": {"Vzz_1e21_V_per_m2": -2.74, "asymmetry": 0.0, "isotope": "67Zn", "quadrupole_coupling_size_MHz": 8.08, "highest_NQR_line_MHz": 2.42}, "Al1": {"Vzz_1e21_V_per_m2": -1.57, "asymmetry": 0.0, "Vzz_axis": "along c", "isotope": "27Al", "quadrupole_coupling_size_MHz": 5.58, "highest_NQR_line_MHz": 1.67}, "Al2": {"Vzz_1e21_V_per_m2": -1.32, "asymmetry": 0.0, "Vzz_axis": "along c", "isotope": "27Al", "quadrupole_coupling_size_MHz": 4.7, "highest_NQR_line_MHz": 1.41}, "Al3": {"Vzz_1e21_V_per_m2": -1.41, "asymmetry": 0.0, "Vzz_axis": "along c", "isotope": "27Al", "quadrupole_coupling_size_MHz": 4.99, "highest_NQR_line_MHz": 1.5}, "Al4": {"Vzz_1e21_V_per_m2": -1.17, "asymmetry": 0.04, "Vzz_axis": "along c (towards a neighbouring Al)", "isotope": "27Al", "quadrupole_coupling_size_MHz": 4.14, "highest_NQR_line_MHz": 1.24}, "Al5": {"Vzz_1e21_V_per_m2": 0.69, "asymmetry": 0.97, "Vzz_axis": "at right angles to c", "isotope": "27Al", "quadrupole_coupling_size_MHz": 2.46, "highest_NQR_line_MHz": 0.654}}}, "ground_state": {"method": "r²SCAN", "program": "dft", "energy_above_hull_meV_per_atom": 29, "magnetic_order": "none"}, "notes_on_the_results": {"notes": ["By Löwdin's projections, Al1's p orbital along the axis of Vzz holds 0.85 electrons, and the two across it 0.80 each on average; Al2's p orbital along the axis of Vzz holds 0.82 electrons, and the two across it 0.67 each on average; Al3's p orbital along the axis of Vzz holds 0.82 electrons, and the two across it 0.67 each on average. These counts move charge from anions to cations, so they compare only between sites with like neighbours, and to about 0.03 electron. In our tests an imbalance of under 0.2 electron followed the gradient poorly.", "At Ca and Zn, a coarser mesh of k-points may change the gradient by up to a quarter, or by 0.04 × 10²¹ V/m² where it is small.", "Where the asymmetry is near 1, Vzz's sign and axis say little.", "The remaining notes are on the crystal's structure and ground state.", "The crystal lies 29 meV per atom above another structure of this formula, one built by analogy with a form of Ca₂AuGa₇, in space group P4mm."]}, "run_times": {"this_property": ["r²SCAN single point with electric field gradients, 2 runs (10 atoms): 9 s (968 k-points) and 11 s (1,960 k-points) on 16 vCPUs (AMD EPYC).", "r²SCAN single point (10 atoms, 384 k-points): 18 s on 4 vCPUs (AMD EPYC).", "Together these used 6.5 vCPU-minutes."]}}